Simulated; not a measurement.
{"formula": "RbBiCuCl6", "space_group": "C2", "property": "orbital make-up of the electronic states", "method": {"name": "r²SCAN+U+rVV10 (U = 3 eV on Cu), with Löwdin's projections of the states", "program": "our DFT code", "known_error": "In our tests on eleven compounds of Cr to Ni, VASP's U, which acts on other orbitals than our DFT code's, gave the d states 1 to 9 points more of the valence edge, in one made the lowest empty state another band's, and moved the d states' centre up by up to 0.4 eV and the anion's p down by up to 0.6 in the five where those were compared, while another choice of orbitals often changes a share by 10 to 60% of itself."}, "notes": ["Our DFT code projects the states on free atoms' orbitals, made orthogonal by Löwdin's method, and our own script averages over energy, so counts and shares are approximate.", "A shell's centre is the mean energy of the middle 80% of its filled states, over all its element's atoms, and its marks are the means around their 10% and 90% points. Its count includes its share of the bonds, so a formally empty shell has one too.", "Energies are from the valence-band top, and states are counted down to −12 eV, or −17 for Rb 4p, Bi 6s, Bi 6p and Cl 3p. A shell may have gaps between its marks, so its centre is a mean and needn't be a level. Weight in a distant band can pull a mark far out, and the centre too.", "The U lowers the filled states of the shell that it acts on and raises the empty ones, so these figures depend on its size.", "The shares of the highest filled and the lowest empty state are means over any states that are degenerate with them. Those within 0.3 eV can differ, since a flatter band nearby can outweigh that state.", "The rest of the states lies in shells that aren't named, such as most elements' outer s, or in no orbital, as between the atoms. Most metals' empty p shells aren't projected on, so their neighbours' counts and shares take in part of that weight.", "These states are calculated without spin–orbit coupling, which would split Bi 6p and Rb 4p.", "The remaining notes are on the crystal's structure and ground state.", "In our tests on five chlorides and bromides, the gap in r²SCAN with a U was up to 1.5 eV too narrow.", "r²SCAN+U+rVV10 can choose the wrong magnetic order, or give one to a crystal that really has none.", "Where Cu is beyond divalent, the gap and the moments can be false: r²SCAN with a U gave both to LaCuO₃, whose films are paramagnetic metals (Wang et al., arXiv:2504.07369, 2025)."], "caution": "The crystal's structure or ground state is in some doubt; see the notes after the results.", "values": {"filled_shells": {"Rb 4p": {"electrons_per_atom": 6.0, "centre_eV": -8.8, "lower_mark_eV": -8.9, "upper_mark_eV": -8.7}, "Bi 6s": {"electrons_per_atom": 2.0, "centre_eV": -8.71, "lower_mark_eV": -12.7, "upper_mark_eV": -1.1}, "Bi 6p": {"electrons_per_atom": 1.8, "centre_eV": null, "lower_mark_eV": null, "upper_mark_eV": -2.2}, "Cu 3d": {"electrons_per_atom": 9.3, "centre_eV": -3.48, "lower_mark_eV": -4.8, "upper_mark_eV": -1.7}, "Cl 3p": {"electrons_per_atom": 5.5, "centre_eV": -1.73, "lower_mark_eV": -3.7, "upper_mark_eV": -0.6}}, "shares_within_0.3_eV_of_the_valence_band_top_percent": {"Cl 3p": 84, "Bi 6s": 14, "Cu 3d": 1, "the rest": 1}, "shares_within_0.3_eV_of_the_conduction_band_bottom_percent": {"Cu 3d": 56, "Cl 3p": 40, "Bi 6p": 1, "the rest": 3}, "shares_of_the_highest_filled_state_percent": {"Cl 3p": 84, "Bi 6s": 15, "Cu 3d": 1, "the rest": 1}, "shares_of_the_lowest_empty_state_percent": {"Cu 3d": 57, "Cl 3p": 37, "Bi 6p": 2, "the rest": 4}, "other_spins_edge_below_the_valence_band_top_eV": 0.05, "other_spins_edge_above_the_conduction_band_bottom_eV": 2.96, "top_and_bottom_have_opposite_spins": false}, "structure": {"cell": {"a": 6.992, "b": 11.233, "c": 7.036, "beta": 94.94}, "sites": [["Rb", "2a", 0, 0, 0], ["Bi", "2b", 0, 0.6572, 0.5], ["Cu", "2b", 0, 0.3125, 0.5], ["Cl", "4c", 0.1268, 0.4551, 0.7075], ["Cl", "4c", 0.1688, 0.1685, 0.6816], ["Cl", "4c", 0.1937, 0.7962, 0.7464]], "relaxed_in": "r²SCAN+U+rVV10 (U = 3 eV on Cu)", "starting_structure": "a calculated one from the Alexandria database"}, "ground_state": {"method": "r²SCAN+U+rVV10", "program": "our DFT code", "energy_above_hull_meV_per_atom": 53, "magnetic_order": "ferromagnetic", "kind_of_order_is_decided_in_this_method": false}, "notes_on_the_results": {"notes": ["Part of Bi 6p lies far down, among the s bands, which pull its lower mark down to −14.1 eV, and can pull its centre too, which comes out at −4.53 eV, so neither is given as a value.", "The highest energy at which Rb 4p holds most of the states is −8.67 eV, and the next band begins 3.15 eV above that.", "The remaining notes are on the crystal's structure and ground state.", "The magnetic order is undecided, since the lowest states are too close to rank with confidence.", "The gap depends on the order: in r²SCAN+U+rVV10 and on the same k-points, another state, with opposed spins and no net moment, has a gap that is 0.10 eV wider.", "The electrons with a U may settle in several states, and this is the lowest that a search found in this cell."]}, "run_times": {"this_property": ["Our DFT code, r²SCAN+U+rVV10 single point with density of states (9 atoms, 100 k-points, 800-point k-mesh for the density of states, spin-polarised): 1.9 min on 16 vCPUs (Intel Xeon)."]}}